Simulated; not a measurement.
{"formula": "LiVO(CO3)", "space_group": "P2_1/c", "property": "refractive index and optical absorption", "method": {"name": "r²SCAN+U by independent particles, moved to HSE06's gap, without excitons, local fields, phonons or spin–orbit coupling", "program": "dft", "known_error": "We have no test on magnets, and in our tests on 54 other crystals with direct gaps over 1.2 eV, it missed the refractive index measured below the gap by 3% on average."}, "notes": ["The onsets share the error of HSE06's gap. In our tests on seven magnetic oxides of Ti or V, HSE06's gap was 0.9 to 2.2 eV wider than the measured one.", "Coordinates of k are in the reciprocal axes of the conventional cell.", "The remaining notes are on the crystal's structure and ground state.", "In our tests on oxides, the gap in r²SCAN with a U missed measured ones by 0.5 eV on average, and was about as often too wide as too narrow.", "r²SCAN+U can choose the wrong magnetic order, or give one to a crystal that really has none."], "caution": "Some of these results are doubtful; see the notes after them.", "structure": {"cell": {"a": 3.118, "b": 9.261, "c": 9.24, "beta": 91.61}, "sites": [["Li", "4e", 0.2496, 0.1927, 0.4078], ["V", "4e", 0.2629, 0.5612, 0.3813], ["C", "4e", 0.245, 0.6307, 0.8348], ["O", "4e", 0.2343, 0.5077, 0.7606], ["O", "4e", 0.2403, 0.6288, 0.9689], ["O", "4e", 0.2466, 0.1122, 0.9983], ["O", "4e", 0.2654, 0.7495, 0.7606]], "relaxed_in": "r²SCAN+U (U = 1 eV on V)", "starting_structure": "a calculated one from the Materials Project"}, "values": {"refractive_index_at_long_wavelengths": 1.86, "electronic_permittivity": 3.45, "refractive_index_at_589_nm": 1.92, "refractive_index_at_589_nm_by_polarisation": {"at 28° from a": 1.87, "along b": 1.89, "at 29° from c": 1.98}, "birefringence_at_long_wavelengths": 0.107, "birefringence_at_589_nm": 0.103, "abbe_number": 14, "onset_of_direct_absorption_at_1_per_μm_eV": 2.87, "onset_above_band_gap_eV": 0.17, "onset_of_direct_absorption_at_10_per_μm_eV": 3.5, "direct_absorption_at_589_nm_per_μm": 0, "efficiency_of_an_ideal_solar_cell_0.5_μm_thick_by_direct_absorption_percent": 5.7}, "ground_state": {"method": "r²SCAN+U", "program": "dft", "energy_above_hull_meV_per_atom": 41, "magnetic_order": "ferromagnetic", "kind_of_order_is_decided_in_this_method": false}, "notes_on_the_results": {"notes": ["Every transition is moved up by 1.52 eV, which makes the least direct gap 2.86 eV, as in HSE06. The band gap in HSE06 is 2.70 eV, and without phonons nothing is absorbed between the two.", "The transition across r²SCAN+U's least direct gap, at the zone-boundary point k = (0.5, 0, 0), is forbidden or nearly so: its Kane energy 2|p|²/m is under 0.01 eV. No transition at that point up to 3.0 eV higher has a mean Kane energy of 1 eV.", "Some polarisation reaches 1 per μm at 2.86 eV, and at 2.96 eV all of them do, a spread of 0.10 eV. The first polarisation lies at 6° from a and the last at 12° from c, 85° apart.", "Up to 10 eV, the mean ε₂, smoothed by 0.1 eV, has peaks of 1.1 at 3.4 eV, 0.95 at 5.1 eV, 1.6 at 5.8 eV and 5.0 at 9.2 eV.", "Sunlight (AM1.5G) offers 4.0 mA/cm² above the band gap of 2.70 eV, of which a film 500 nm thick on a mirror, with no reflection at its front, absorbs 2.6 by direct transitions. With only the radiative loss of a perfect absorber with that gap, a film's efficiency would be 5.7%. That is as uncertain as the absorption near the edge.", "The shift exceeds the gap that it corrects, so the strength of the absorption near the edge is uncertain. Where that absorption is strong, the index is uncertain too, even at long wavelengths. In a magnet one shift for all transitions is crude, and those within an ion's own shell, which colour many such crystals, are missing.", "The remaining notes are on the crystal's structure and ground state.", "The magnetic order is undecided, since the lowest states are too close to rank with confidence.", "The gap depends on the order: in r²SCAN+U and on the same k-points, another state, with opposed spins and no net moment, has a gap that is 0.06 eV wider."]}, "run_times": {"this_property": ["HSE06 single point with band energies (28 atoms, 45 k-points, bands at 9 k-points, spin-polarised): 2.8 min on 16 vCPUs (AMD EPYC).", "r²SCAN+U single point with independent-particle optics (28 atoms, 144 k-points, 72-point k-mesh for the optics, 179 bands, k·p interpolation between the k-points, spin-polarised): 87 s on 16 vCPUs (Intel Xeon).", "r²SCAN+U single point with independent-particle optics (28 atoms, 144 k-points, 1 k-point for the optics, 54 empty bands, spin-polarised): 64 s on 16 vCPUs (Intel Xeon).", "Together these used 85 vCPU-minutes."]}}